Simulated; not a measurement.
{"formula": "TaCo3", "space_group": "R-3m", "property": "core-level shift in X-ray photoemission", "of": {"line": "Co 2p", "reference": "CoTe₂, in space group 164"}, "method": {"name": "r²SCAN without spin–orbit coupling, with a core electron lifted to the Fermi level on one atom in a supercell of 48 atoms, and the valence electrons relaxed (ΔSCF). Our own script subtracts the reference crystal's result", "program": "VASP 6.6.1", "known_error": "Our only tests on magnets were ten lines of Fe, Co, Ni, NiO, Co₃Sn₂S₂, CuBi₂O₄ and VN (to which r²SCAN gives moments), of which divalent Cu's lay 1.5 eV below the measured one, and the others from 0.7 below to 0.4 above, while in ionic oxides without moments most lines were about 1 eV too high."}, "notes": ["The sites of Co are numbered as the structure lists them, and a value without a site is the mean over its atoms.", "A positive shift is a higher binding energy than the reference's. The initial-state part is from the level's depth in the ground state, and the screening part is positive where the hole is screened less well than in the reference. Satellites, vibrations and surfaces are left out.", "The level's depth is from the crystal's own cell, and the screening part from two runs of the supercell with the same settings, with the hole and without. There the hole's atom is a species of its own, and the others may have softer PAW files.", "The reference was calculated at its structure as relaxed in r²SCAN+rVV10.", "The remaining notes are on the crystal's structure and ground state.", "r²SCAN puts the magnetic metals Cr, Fe and Co too low in energy beside many of their compounds, so one that has been made can seem unstable, most of all where that element is among its competing phases.", "r²SCAN can give a metal moments that are too large, or that the real one lacks, and can choose the wrong order."], "structure": {"cell": {"a": 5.13, "c": 18.709}, "sites": [["Ta", "3a", 0, 0, 0], ["Ta", "6c", 0, 0, 0.218], ["Co", "9e", 0.5, 0, 0], ["Co", "18h", 0.1753, 0.8247, 0.1102]], "relaxed_in": "r²SCAN", "starting_structure": "a measured one from the Crystallography Open Database"}, "values": {"binding_energy_from_the_fermi_level_eV": 778.03, "binding_energy_shift_eV": -0.03, "initial_state_part_eV": 0.32, "screening_part_eV": -0.35, "binding_energy_from_the_fermi_level_by_site_eV": {"Co1": 777.97, "Co2": 778.06}, "binding_energy_shift_by_site_eV": {"Co1": -0.09, "Co2": 0.0}, "initial_state_part_by_site_eV": {"Co1": 0.34, "Co2": 0.31}, "screening_part_by_site_eV": {"Co1": -0.43, "Co2": -0.31}, "counted_from": "the Fermi level", "reference_counted_from": "the Fermi level"}, "ground_state": {"method": "r²SCAN", "program": "our DFT code", "energy_above_hull_meV_per_atom": 21, "magnetic_order": "ferromagnetic"}, "notes_on_the_results": {"notes": ["The spins were started in the crystal's ferromagnetic order. The reference, CoTe₂, is calculated with no moments allowed, so any shift includes what the moments themselves do. The calculated moment on Co, if it is real, would split the line into a multiplet. That is left out, since the level is averaged over both spins, so a spectrum's tallest peak may lie elsewhere. The hole changes its atom's valence moment from 1.0 to 0.1 μB at Co1 and from 0.8 to 0.1 μB at Co2. A real line then has satellites, and this is the energy of its best screened part."]}, "run_times": {"this_property": ["VASP, r²SCAN ground state with its core levels, 2 runs: 1.9 min (3 atoms, 3,600 k-points) and 10 min (12 atoms, 675 k-points, spin-polarised) on 16 vCPUs.", "VASP, r²SCAN ΔSCF core-level binding energy from a ground state and a core-hole run, 3 runs: from 18 min (54 atoms, 25 k-points) to 56 min (48 atoms, 50 k-points, spin-polarised) on 16 vCPUs, summing to 2.2 h.", "Together these used 38 vCPU-hours.", "Its runs, timed or not, include those on its reference."]}}